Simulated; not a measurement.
{"formula": "MgSeO4", "space_group": "Cmcm", "property": "point defect", "of": {"defect": "Li on Mg's site"}, "method": {"name": "r²SCAN supercell at one k-point, searched from several starting structures in PBEsol, relaxed in VASP, given its energies by single points in our DFT code, corrected for its size, and set against HSE06's band edges", "program": "VASP 6.6.1 for the supercells' structures, with our DFT code for their energies, our DFT code for the band edges and the permittivity, and pydefect 0.10.1 for the correction", "known_error": "Twenty-four acceptors' levels were 0.26 eV from measured ones on average, and mostly too deep, and localised holes were up to 0.8 eV too deep; formation energies were 0.5 eV off for Schottky and Frenkel pairs, nearly all in halides, and a like calculation of neutral oxygen vacancies was 0.8 eV off. All those tests but the oxygen vacancies' had VASP's energies for the supercells, and not our DFT code's. The cells weren't relaxed again in our DFT code, which would usually change the energies only slightly. A capture's relaxation and emission peak are more sensitive to that."}, "notes": ["Charges from +1 to −1 were calculated, in a supercell of 96 atoms whose images lie 10.9 Å apart. There, at one mean-value k-point, away from Γ, VASP relaxed twelve defect structures with PBEsol, and then, with r²SCAN, the best at each charge that the defect held. A relaxation stops, often at its first step in the second functional, once it is predicted to gain under 4 meV more in the first or 8 meV in the second, and that gain is counted. One that runs out of steps may have up to 50 meV left. The size correction (after Kumagai and Oba) uses a static permittivity of 5.5 to 9.4 by axis.", "The remaining notes are on the crystal's structure and ground state.", "The gap in r²SCAN is typically 20 to 30% too narrow, by our tests."], "caution": "Some of these results are doubtful; see the notes after them.", "values": {"host_band_gap_eV": 5.34, "stable_charges": [0, -1], "further_charges_may_be_stable": true, "transition_levels": [{"charges": "0/-1", "above_valence_band_eV": 1.66, "below_conduction_band_eV": 3.68, "kind": "hole localised at the defect"}], "formation_energy_with_fermi_level_at_valence_band_top_eV": {"0": 1.47, "-1": 3.13}, "formation_energy_with_fermi_level_in_mid_gap_eV": 0.46, "growth_for_these_energies": {"chemical_potentials_from_elements_at_0_K_eV": {"Li": -3.86, "Mg": -6.14}, "in_equilibrium_with": ["solid MgSeO₃ (structure by analogy)", "solid Li₂SeO₄ from the Materials Project", "solid MgSe₂O₅ from the Materials Project"]}, "unpaired_electrons": {"0": 1, "-1": 0}, "capture_of_a_carrier": {"charge_before": 0, "captures": "electron", "zero_phonon_line_eV": 3.68, "relaxation_energy_eV": 1.27, "mean_phonon_energy_meV": 78, "huang_rhys_factor": 16.3, "classical_barrier_to_nonradiative_capture_eV": 1.14, "emission_peak_if_radiative_eV": 2.41, "emission_width_at_300_K_eV": 0.78}}, "structure": {"cell": {"a": 5.441, "b": 8.197, "c": 6.504}, "sites": [["Mg", "4a", 0, 0, 0], ["Se", "4c", 0, 0.3517, 0.25], ["O", "8f", 0, 0.2444, 0.0406], ["O", "8g", 0.2472, 0.4717, 0.25]], "relaxed_in": "r²SCAN", "starting_structure": "a calculated one from the Materials Project"}, "ground_state": {"method": "r²SCAN", "program": "our DFT code", "energy_above_hull_meV_per_atom": 0, "magnetic_order": "none"}, "notes_on_the_results": {"notes": ["Aligned by the mean electrostatic potential, HSE06's valence-band top lies 0.88 eV below r²SCAN's, and its conduction-band bottom 0.48 eV above r²SCAN's, whose gap is 3.99 eV with the supercell's settings. Unless it is said below, a deep level stays put while those edges move, so its depth changes by that edge's shift.", "The formation energies and levels are from single points in our DFT code with r²SCAN, at the same k-point, on the structures that VASP relaxed: the perfect cell's and the defect's at charges of +1, 0 and −1, and also as the trapped hole distorts it. The elements' energies are our DFT code's too, as the chemical potentials are. The structures, the spins, the orbitals that decide which states count and the relaxation that follows a capture are VASP's. So are r²SCAN's own gap and band edges above, and the energy by which the perfect crystal traps a carrier, which therefore compares only roughly with the energies here.", "At the level (0/−1) the hole is localised on a single O (one with 1 Li and 1 Se neighbours). Its energy is taken from the orbital that it empties, in the distorted cell with that orbital filled, since r²SCAN would spread it out, and moves with the valence-band top from r²SCAN to HSE06. It isn't known whether the defect can turn positive, since no starting structure put a second hole into the first one's distortion.", "At a charge of −1, it has 6 O at 2.02 to 2.21 Å, where Mg had 6 O at 2.02 to 2.14 Å. At a charge of 0 the defect has the localised hole. 71% of its orbital is on one O, with 15% in all on two more O nearby. The first O's bond to Se, of 1.61 Å, lengthens by 0.11 Å, and its bond to Li, of 2.02 Å, lengthens by 0.27 Å. The O moves 0.18 Å relative to those neighbours.", "By these energies the crystal can't form from O₂ at 1000 K and 1 bar (−1.10 eV for O), so the growth that needs the least of that gas is taken, whether or not it is the best.", "At a charge of 0 the defect can capture an electron from the conduction-band bottom, which frees 3.68 eV. The atoms then move, by 2.1 amu^½ Å in mass-weighted distance, and give 1.27 eV to phonons, so the emission peaks at 2.41 eV. Of that relaxation, 0.36 eV is the correction for the cell's size, mostly for the ions' polarisation beyond it. The motion and its forces are only those within the cell. By the forces that set off that motion, the phonons' mean energy is 78 meV, and so the Huang–Rhys factor is 16. That makes the band 0.74 eV wide at half its height in the cold, and 0.78 eV at 300 K. The two states' parabolas cross 1.1 eV up, which is the classical barrier to capture without light. Any error in HSE06's gap passes into these energies. Stiff modes rule the phonons' mean energy, so the Huang–Rhys factor is a lower bound. The electron is taken from its band's edge, though by this method it first traps itself in this crystal, by 0.80 eV, which would lower the zero-phonon line by as much. In our tests in GaN, this method's emission peaks were 0.15 to 0.9 eV too low.", "At a charge of +1, r²SCAN's own state would be stable. It is left out, since this method can't put a further hole's energy on the same footing as the trapped first one's, so the defect may well turn positive.", "These further numbers aren't settled. A state at a charge of +1 isn't counted, since this method can't put a further, loosely held hole on the same footing as the trapped first one. If it is counted, then by r²SCAN's own states, at +1, 0 and −1, without the trapped one, (+1/−1) lies 0.95 eV above the valence-band top.", "By this method a hole also traps itself in the perfect crystal, by 0.73 eV, so no more than the rest of its depth binds it to the defect.", "With the Fermi level less than 2.21 eV below the conduction-band bottom its energy is below zero, so it would form until it had pushed the Fermi level back.", "Only the nearest neighbours are listed, so longer bonds may be left out. HSE06 often makes so wide a gap too narrow, by a few tenths of an eV or, in the widest, by over 2 eV, so levels may lie further from one edge or both than is given, and one just inside the true gap may be missed. The edges' error also passes into the formation energies of charged states, and of those with a shallow or localised carrier."]}, "run_times": {"this_property": ["Our DFT code, r²SCAN single point, 6 runs: from 7 s (12 atoms, 60 k-points) to 4.3 min (96 atoms, 1 k-point, spin-polarised) on 4 vCPUs, summing to 8.1 min.", "Our DFT code, HSE06 single point with band energies (12 atoms, 45 k-points, bands at 2 k-points): 25 s on 16 vCPUs (AMD EPYC).", "Our DFT code, r²SCAN single point with band energies, 2 runs (12 atoms, 180 k-points): 11 s (bands at 4 k-points) and 13 s (bands at 18 k-points) on 4 vCPUs.", "Our DFT code, r²SCAN DFPT Γ-point phonons, permittivity and Born charges with their ground state (12 atoms, 60 k-points, further k-points of its own for the field's response): 22 s on 16 vCPUs (AMD EPYC).", "pydefect, finite-size charge corrections, 19 runs: 2 to 5 s each on 4 vCPUs (AMD EPYC), summing to 58 s.", "Its runs, timed or not, include those on the perfect crystal, and any on an element, but not those behind its hull of competing phases."]}}